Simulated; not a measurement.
{"formula": "In2P2O7", "space_group": "P2_1/c", "property": "refractive index and optical absorption", "method": {"name": "r²SCAN by independent particles, moved to HSE06's gap, without excitons, local fields, phonons or spin–orbit coupling", "program": "dft", "known_error": "In our tests on 54 crystals with direct gaps over 1.2 eV, it missed the refractive index measured below the gap by 3% on average, while Abbe numbers were about a quarter too high, and absorption near the edge was often only half the measured."}, "notes": ["Coordinates of k are in the reciprocal axes of the conventional cell.", "The remaining notes are on the crystal's structure and ground state.", "The gap in r²SCAN is typically 20 to 30% too narrow, by our tests."], "values": {"refractive_index_at_long_wavelengths": 1.76, "electronic_permittivity": 3.11, "refractive_index_at_589_nm": 1.8, "birefringence_at_long_wavelengths": 0.003, "birefringence_at_589_nm": 0.004, "abbe_number": 30, "onset_of_direct_absorption_at_1_per_μm_eV": 5.02, "onset_above_band_gap_eV": 0.18, "onset_of_direct_absorption_at_10_per_μm_eV": 5.08, "direct_absorption_at_589_nm_per_μm": 0, "efficiency_of_an_ideal_solar_cell_0.5_μm_thick_by_direct_absorption_percent": 0.0}, "structure": {"cell": {"a": 7.539, "b": 10.484, "c": 8.503, "beta": 106.08}, "sites": [["In", "4e", 0.1678, 0.1802, 0.0634], ["In", "4e", 0.2385, 0.5996, 0.2594], ["P", "4e", 0.1324, 0.5973, 0.8265], ["P", "4e", 0.4378, 0.6372, 0.6902], ["O", "4e", 0.0113, 0.0055, 0.221], ["O", "4e", 0.0743, 0.729, 0.7517], ["O", "4e", 0.1357, 0.5911, 0.0028], ["O", "4e", 0.3144, 0.6069, 0.5213], ["O", "4e", 0.3387, 0.5704, 0.8158], ["O", "4e", 0.3711, 0.0788, 0.77], ["O", "4e", 0.4553, 0.7211, 0.2322]], "relaxed_in": "r²SCAN", "starting_structure": "a measured one from the Crystallography Open Database"}, "ground_state": {"method": "r²SCAN", "program": "dft", "energy_above_hull_meV_per_atom": 40, "magnetic_order": "none"}, "notes_on_the_results": {"notes": ["Every transition is moved up by 0.68 eV, which makes the least direct gap 4.87 eV, as in HSE06. The band gap in HSE06 is 4.84 eV, and without phonons nothing is absorbed between the two.", "The transition across r²SCAN's least direct gap, at a point near k = (0.5, 0.22, 0), is forbidden or nearly so: its Kane energy 2|p|²/m is under 0.01 eV. The first transition at that point whose mean Kane energy is 1 eV or more lies 0.20 eV higher.", "The polarisations' onsets lie close together: their spread, from where one reaches 1 per μm to where all do, is 0.03 eV.", "Up to 12 eV, the mean ε₂, smoothed, has 5 peaks, of which the lowest in energy and the most prominent are 2.9 at 5.5 eV, 2.8 at 6.3 eV, 2.5 at 7.1 eV and 2.9 at 11.6 eV.", "The onsets share the error of HSE06's gap. In our tests on crystals other than halides to which it gave 4 to 6 eV, HSE06 missed 14 measured band gaps by 0.4 eV on average, nearly always too narrow, and 28 edges of absorption by as much, either way."]}, "run_times": {"this_property": ["HSE06 single point with band energies (44 atoms, 8 k-points, bands at 6 k-points): 53 s on 32 vCPUs (AMD EPYC).", "r²SCAN single point with independent-particle optics, 2 runs (44 atoms, 36 k-points): 41 s (1 k-point for the optics, 77 empty bands) and 9.9 min (136 empty bands) on 16 vCPUs (AMD EPYC).", "Together these used 3.3 vCPU-hours."]}}